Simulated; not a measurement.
{"formula": "RbCuS4", "space_group": "P2_12_12_1", "property": "relaxed structure and formation energy", "method": {"name": "r²SCAN", "program": "dft", "known_error": "On compounds other than oxides and halides in our tests, it missed measured formation enthalpies by 0.06 eV per atom and volumes by 1.6% on average. Its competing phases and elements may have used any of our builds. Put on one zero, their energies agreed within 0.13 meV per atom in nine of ten, but about one magnetic run in fifty ended in another state."}, "notes": ["A learned potential took the relaxation's first steps, and DFT finished it. No distortion of lower symmetry was looked for, except any that an order of spins or orbitals brings, so the crystal may be unstable against one.", "The hull is built from a list of measured and predicted phases of these elements, in the same method. Most of those were relaxed by a learned potential and then loosely by DFT, which in a few left the potential's cell as it was.", "In our tests the cohesive energies of 22 transition metals missed by 0.4 eV per atom on average, and a compound carries its elements' errors in proportion.", "A label such as S1 counts that element's sites, in the structure's order.", "The formation energy is relative to bcc Rb, fcc Cu and orthorhombic S₈.", "Our list of phases has no other structure of this formula, so none was compared.", "r²SCAN puts Cu's and Ag's filled d levels too high, so such a compound's gap is typically 0.6 to 1.1 eV too narrow, and can close."], "structure": {"cell": {"a": 5.226, "b": 8.646, "c": 13.073}, "sites": [["Rb", "4a", 0.174, 0.0746, 0.3419], ["Cu", "4a", 0.0261, 0.145, 0.0669], ["S", "4a", 0.0556, 0.5691, 0.9187], ["S", "4a", 0.1419, 0.3584, 0.8429], ["S", "4a", 0.1251, 0.7026, 0.5948], ["S", "4a", 0.1709, 0.902, 0.1054]], "relaxed_in": "r²SCAN", "before_relaxation": {"source": "a guess, made by putting other elements into another crystal's structure, and relaxing or resizing it with learned potentials", "space_group": "P2_12_12_1", "cell": {"a": 5.195, "b": 8.651, "c": 13.216}, "sites": [["Rb", "4a", 0.1654, 0.067, 0.3401], ["Cu", "4a", 0.0187, 0.1432, 0.0634], ["S", "4a", 0.0473, 0.5685, 0.9188], ["S", "4a", 0.1308, 0.3574, 0.8435], ["S", "4a", 0.136, 0.7007, 0.5953], ["S", "4a", 0.1594, 0.8995, 0.102]]}}, "values": {"formation_energy_eV_per_atom": -0.52, "energy_above_hull_meV_per_atom": 0, "cohesive_energy_eV_per_atom": 3.26, "band_gap_eV": 1.91, "gap_is_direct": false, "least_direct_gap_eV": 1.95, "density_g_per_cm3": 3.12, "volume_Å3_per_atom": 24.61, "magnetic_order": "none", "dimensions_of_bonding": 3, "is_polar": false, "nearest_neighbours_Å": {"S–S": 2.05, "Cu–S": 2.28, "Rb–S": 3.35}, "neighbours": {"Rb": "11 S at 3.35 to 3.91 Å and 2 Cu at 3.73 and 3.84 Å [1 more S at 4.14 Å]", "Cu": "4 S at 2.28 to 2.33 Å [CuS₄ tetrahedron, angles 99 to 128°; 1 more S at 3.08 Å]", "S1": "2 S at 2.05 and 2.12 Å (104° apart) and 2 Rb at 3.35 and 3.53 Å", "S2": "2 S at 2.10 and 2.12 Å, 1 Cu at 2.33 Å and 3 Rb (1 at 3.49, 1 at 3.73 and 1 at 3.87 Å)", "S3": "1 S at 2.10 Å, 2 Cu at 2.28 and 2.31 Å and 3 Rb (1 at 3.46, 1 at 3.83 and 1 at 3.91 Å)", "S4": "1 S at 2.05 Å, 1 Cu at 2.29 Å (S–S–Cu 100°) and 3 Rb (2 at 3.43 and 1 at 3.54 Å)"}, "shortest_distances_of_other_pairs_Å": {"Cu–Cu": 3.63}, "lowest_mixture_of_other_formulas": [{"formula": "RbS3", "space_group": "P2_1/c", "share_of_atoms": 0.667, "formation_energy_eV_per_atom": -0.633, "structure_is_by_analogy": true}, {"formula": "CuS", "space_group": "R-3m", "share_of_atoms": 0.333, "formation_energy_eV_per_atom": -0.293, "structure_is_from": "our own calculations"}], "energy_above_that_mixture_meV_per_atom": 0}, "notes_on_the_results": {"notes": ["Through its 4 S, Cu shares corners with 2 Cu (Cu–S–Cu 105°). That count leaves out Rb.", "The CuS in the mixture lies 8 meV per atom below a measured form, which is in space group P6_3/mmc (COD 9009723).", "The relaxed crystal is itself among the listed phases, one built by analogy with a form of CsCuS₄.", "No moments survive from a start with parallel spins.", "The band gap is indirect, from a point near k = (0.37, 0.02, 0.02) to the zone-boundary point k = (0.5, 0, 0). At their nearest, the two edges' k-points lie 0.16 Å⁻¹ apart. The least direct gap lies at a point near k = (0.46, 0.04, 0.06). Here k is in the reciprocal axes of the conventional cell."]}, "run_times": {"relaxation_and_ground_state": ["The learned potential PET-MAD, first guess at the structure, which DFT may not use (24 atoms): 15 s on 4 vCPUs (AMD EPYC).", "r²SCAN single point, 2 runs (24 atoms): 60 s (60 k-points) and 80 s (24 k-points, spin-polarised) on 4 vCPUs (Intel Xeon).", "r²SCAN relaxation (24 atoms, 24 k-points, 8 steps): 23 s on 16 vCPUs (AMD EPYC).", "r²SCAN single point with band energies, 3 runs (24 atoms, 24 k-points): from 25 s (bands at 26 k-points) to 35 s (bands at 44 k-points) on 16 vCPUs (Intel Xeon), summing to 86 s.", "Together these used 39 vCPU-minutes."]}}